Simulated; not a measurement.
{"formula": "Cs5Sr", "space_group": "Cmmm", "property": "pair of antisites", "of": {"defect": "Cs and Sr on each other's sites", "charge": 0}, "method": {"name": "r²SCAN supercell, relaxed in a fixed cell", "program": "dft", "known_error": "It wasn't checked against measurement; in our tests larger cells changed it by up to 0.52 eV, and may change it by more where the two atoms aren't neighbours or leave their sites."}, "notes": ["Two nearby atoms of unlike elements, from among Cs and Sr, were exchanged in a ferromagnetic supercell of 48 atoms that repeats every 15.0 Å, and all atoms were relaxed in the fixed cell.", "An element's sites are numbered in the order in which the structure lists them."], "caution": "The crystal's structure or ground state is in some doubt; see the notes after the results.", "values": {"energy_to_exchange_two_nearby_atoms_eV": -0.13}, "structure": {"cell": {"a": 7.489, "b": 22.998, "c": 7.328}, "sites": [["Cs", "2a", 0, 0, 0], ["Cs", "4i", 0, 0.3424, 0], ["Cs", "4j", 0, 0.155, 0.5], ["Sr", "2c", 0.5, 0, 0.5]], "relaxed_in": "r²SCAN", "starting_structure": "a calculated one from the Alexandria database"}, "ground_state": {"method": "r²SCAN", "program": "dft", "energy_above_hull_meV_per_atom": 75, "magnetic_order": "ferromagnetic", "kind_of_order_is_decided_in_this_method": false}, "notes_on_the_results": {"notes": ["The cheapest pair is Cs1–Sr (5.24 Å), whose exchange takes −0.13 eV. Since that is below zero, the crystal is lower with some atoms exchanged than in this order.", "The mean distance to the atoms that were nearest to each site goes from 5.19 to 5.03 Å with Sr on Cs1's site (9 Cs and 3 Sr, which end at 4.64 to 5.36 Å) and from 5.19 to 5.40 Å with Cs on Sr's site (1 Sr and 11 Cs, which end at 5.12 to 5.75 Å). Those atoms are each site's nearest before the swap, and needn't be so afterwards.", "It changes the crystal's net moment by −2.65 μB.", "The final run's finer k-points raised the swap's energy by 0.12 eV, which is included. A learned potential (PET-OMat) gave DFT its first guesses, and found no other low minimum by pushing the atoms around this pair, leaving aside any in which it goes back. Also relaxed: Cs2–Sr (5.15 Å), 0.17 eV higher; Cs3–Sr (5.17 Å), 0.21 eV higher. That comparison is only on the relaxation's coarser k-points.", "The remaining notes are on the crystal's structure and ground state.", "The crystal's relaxation moved far from the starting structure.", "DFT often gives a metal weak moments that the real one lacks, so this one's may not be real."]}, "run_times": {"this_property": ["The learned potential PET-OMat, relaxations of a supercell with an antisite pair (48 atoms, 3 defect positions): 23 s on 16 vCPUs (AMD EPYC).", "r²SCAN relaxation in a fixed cell, 4 runs (48 atoms, 4 k-points, spin-polarised): from 2.7 min (4 steps) to 6.3 min (5 steps) on 16 vCPUs (AMD EPYC), summing to 20 min.", "r²SCAN single point (6 atoms, 360 k-points, spin-polarised): 39 s on 16 vCPUs (AMD EPYC).", "r²SCAN single point (6 atoms, 32 k-points, spin-polarised): 40 s on 4 vCPUs (Intel Xeon).", "r²SCAN single point, 2 runs (48 atoms, 45 k-points, spin-polarised): 39 to 50 min each on 32 vCPUs (Intel Xeon).", "Together these used 53 vCPU-hours.", "Its runs, timed or not, include those on the perfect crystal."]}}